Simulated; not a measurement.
{"material": "Pm-3m ZrRh₃(110) on Pm-3m FeCo(110)", "family": "joints between two conductors", "design": {"substrate": "FeCo", "film": "ZrRh3", "fit": 1}, "method": "One abrupt interface between two stoichiometric slabs in vacuum, at 0 K, with the film strained to the substrate. Indices are on the axes of each space group's standard setting. Each crystal was relaxed beforehand in r²SCAN+rVV10 in VASP. The learned potential PET-MAD ranked its faces and endings, and with D3 chose the arrangement, and but for magnetic metals and some other magnets set the film's thinning and inner displacements and each slab's far face, which DFT holds as they are. r²SCAN+rVV10 in our DFT code (PAW, 480 eV, dipole correction) relaxed up to 6 Å on each side of the interface, and the same atoms of each slab alone, for up to three pairs of endings. The values are those of the pair with the highest work of separation less the cost of its two cuts, which is the potential's less what the bare slabs gain in DFT.", "check_against_measurements": {"summary": "The works were compared with published values for 30 pairs. The 6 pairs of solid elements, whose values rest on estimated surface energies, were 0.27 J/m² off (root mean square), but the 24 of a metal on a carbide, nitride or boride, mostly measured as liquid drops and then raised by 28% (the median by which the solid metals' calculated surface energies exceed their liquids' measured surface tensions), were 1.3 J/m² too high on average, and their differences hardly beat predicting none (1.15 against 1.26 J/m²). The work functions of 41 faces, nearly all of elements, were 0.31 eV off, and 0.11 eV too low on average. Works between other compounds, and the distance, are unchecked. About a fifth of the library was added after this comparison: most of its magnets, ordered alloys and semimetals, every crystal of over 24 atoms, and those with Pr, Nd or a noble gas.", "properties": {"work of separation": {"bar": "missed, with an error in a change of 1.18 J/m², against a bar of 0.45 and 1.44 for predicting no change", "least_change_taken_as_resolved": "1.45 J/m²"}, "contact potential": {"bar": "missed, with an error in a change of 0.41 eV, against a bar of 0.30 and 0.82 for predicting no change", "least_change_taken_as_resolved": "0.45 eV"}}}, "warnings": ["Nothing tests how far the two crystals would react in time, or whether this interface could be grown. Other faces, endings or oxygen contents can give very different values."], "substrate": {"formula": "FeCo", "space_group": "Pm-3m", "lattice_lengths_A": [2.828, 2.828, 2.828], "face": "(110)", "cells_in_the_ending": 1, "outer_planes_before_relaxing": "FeCo, FeCo at 2.0 Å", "on_the_relaxed_bare_face": "each element's outermost atom lies at a depth of 0.0 Å for Fe and 0.1 Å for Co", "bare_work_function_eV": 5.02}, "film": {"formula": "ZrRh3", "space_group": "Pm-3m", "lattice_lengths_A": [3.922, 3.922, 3.922], "face": "(110)", "cells_in_the_ending": 1, "outer_planes_before_relaxing": "Rh₂, ZrRh at 1.4 Å, Rh₂ at 2.8 Å", "on_the_relaxed_bare_face": "each element's outermost atom lies at a depth of 0.0 Å for Rh and 1.2 Å for Zr", "note": "The lattice lengths are the unstrained crystal's, and the bare levels the strained film's.", "bare_work_function_eV": 4.49}, "fit": "1 cell of ZrRh₃(110) on 2 of FeCo(110), with [001] along [1-10], in 22.6 Å² and 44 atoms; the film is strained by +2.0% and +2.0% in the plane and −1.1% along its normal", "values": {"work_of_separation_J_per_m2": 4.69, "shortest_distance_across_A": 2.44, "contact_potential_eV": -0.53}, "standard_errors": {}, "definitions": {"work_of_separation_J_per_m2": "The energy to part the interface into two relaxed slabs, with the film still strained.", "shortest_distance_across_A": "The shortest distance between an atom of the substrate and one of the film.", "contact_potential_eV": "The film's work function less the substrate's, on the bare faces that join."}, "search": ["the learned potential PET-MAD, with D3's dispersion, relaxed 32 placings of 2 pairs of endings, and has a work of separation of 5.51 J/m² for this one", "FeCo ends, before relaxing and in one cell of its face, in FeCo, FeCo at 2.0 Å", "ZrRh₃ ends, before relaxing and in one cell of its face, in Rh₂, ZrRh at 1.4 Å, Rh₂ at 2.8 Å", "the potential has no spin, and was given Cr in place of Fe and Ni in place of Co", "in the search, ferromagnetic FeCo kept its bulk's structure throughout"], "other_endings": ["in the same DFT with ZrRh₃ ending in ZrRh, Rh₂ at 1.4 Å, ZrRh at 2.8 Å, which ranks 1.17 J/m² behind: contact potential −1.08 eV and work of separation 3.52 J/m², with a bare work function of 3.94 eV for ZrRh₃ and Rh–Fe nearest across (its joined cell's furthest atom, of Zr, moved 0.27 Å)"], "bonding": "shortest distance across 2.44 Å (Rh–Fe, the film's atom first); contacts within 1.17 times their covalent radii and 0.7 Å of both atoms' shortest: Rh–Fe 17.7 per nm² at 2.44 Å, Rh–Co 17.7 per nm² at 2.77 Å, Zr–Co 8.8 per nm² at 3.34 Å", "structure": {"cell_A": [[0.0, 3.999, 0.0], [-5.656, 0.0, 0.0], [0.0, 0.0, 38.4]], "symbols": "Fe Co Fe Co Fe Co Fe Co Fe Co Fe Co Fe Co Fe Co Fe Co Fe Co Fe Co Fe Co Zr Rh Rh Rh Zr Rh Rh Rh Zr Rh Rh Rh Zr Rh Rh Rh Zr Rh Rh Rh", "substrate_atoms": 24, "positions_from_the_learned_potential_A": [[-2.83, 2.0, 7.23], [-1.41, 0.0, 7.23], [-2.83, 0.0, 9.23], [-1.41, 2.0, 9.23], [-2.83, 2.0, 11.23], [-1.41, 0.0, 11.23], [-2.83, 0.0, 13.23], [-1.41, 2.0, 13.23], [-2.83, 2.0, 15.23], [-1.41, 0.0, 15.23], [-2.83, 0.0, 17.23], [-1.41, 2.0, 17.23], [0.0, 2.0, 7.23], [-4.24, 0.0, 7.23], [0.0, 0.0, 9.23], [-4.24, 2.0, 9.23], [0.0, 2.0, 11.23], [-4.24, 0.0, 11.23], [0.0, 0.0, 13.23], [-4.24, 2.0, 13.23], [0.0, 2.0, 15.23], [-4.24, 0.0, 15.23], [0.0, 0.0, 17.23], [-4.24, 2.0, 17.23], [-5.65, 2.0, 31.1], [-2.82, 2.0, 31.17], [-4.24, 0.0, 29.98], [-1.41, 0.0, 29.98], [-2.83, 2.0, 28.55], [-5.65, 2.0, 28.56], [-1.41, 0.0, 27.2], [-4.24, 0.0, 27.2], [-5.65, 2.0, 25.83], [-2.83, 2.0, 25.83], [-4.24, 0.0, 24.46], [-1.41, 0.0, 24.46], [-2.83, 2.01, 23.07], [-5.65, 2.0, 23.09], [-1.39, 0.0, 21.75], [-4.26, 0.0, 21.75], [-0.0, 2.0, 20.34], [-2.83, 2.0, 20.33], [-4.17, 0.0, 19.1], [-1.48, 0.0, 19.1]], "relaxed_positions_A": [[-2.83, 2.0, 7.23], [-1.41, 0.0, 7.23], [-2.83, 0.0, 9.23], [-1.41, 2.0, 9.23], [-2.83, 2.0, 11.23], [-1.41, 0.0, 11.23], [-2.83, 0.0, 13.21], [-1.41, 2.0, 13.22], [-2.83, 2.0, 15.25], [-1.4, 0.0, 15.18], [-2.83, 0.0, 17.09], [-1.41, 2.0, 17.22], [0.0, 2.0, 7.23], [-4.24, 0.0, 7.23], [0.0, 0.0, 9.23], [-4.24, 2.0, 9.23], [0.0, 2.0, 11.23], [-4.24, 0.0, 11.23], [0.0, -0.0, 13.21], [-4.24, 2.0, 13.22], [0.0, 2.0, 15.26], [-4.25, 0.0, 15.18], [-0.0, 0.0, 17.22], [-4.25, 2.0, 17.22], [-5.65, 2.0, 31.1], [-2.82, 2.0, 31.18], [-4.24, -0.0, 29.99], [-1.41, -0.0, 29.98], [-2.83, 2.0, 28.55], [-5.65, 2.0, 28.56], [-1.41, -0.0, 27.2], [-4.24, -0.0, 27.2], [-5.66, 2.0, 25.83], [-2.83, 2.0, 25.83], [-4.24, 0.0, 24.46], [-1.41, 0.0, 24.46], [-2.83, 2.0, 23.08], [-5.66, 2.0, 23.08], [-1.37, 0.0, 21.76], [-4.28, 0.0, 21.76], [0.0, 2.0, 20.25], [-2.83, 2.0, 20.32], [-4.16, 0.0, 19.14], [-1.5, 0.0, 19.14]], "largest_force_eV_per_A": 0.046}, "run_times": ["structure search with the learned potential PET-MAD and D3 (44 atoms): 90 s on 16 vCPUs (AMD EPYC).", "r²SCAN+rVV10 relaxation of a slab in our DFT code, 4 runs (20 to 44 atoms): 38 to 817 s each on 16 vCPUs (AMD EPYC).", "r²SCAN+rVV10 single point of a slab in our DFT code, 5 runs (20 to 44 atoms): 19 to 376 s each on 16 vCPUs (AMD EPYC, Intel Xeon).", "r²SCAN+rVV10 relaxation of a slab in our DFT code (44 atoms): 1,139 s on 16 vCPUs (AMD EPYC)."]}